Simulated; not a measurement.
{"formula": "Sr3Pb(CO3)4", "space_group": "R32", "property": "effective masses", "method": {"name": "r²SCAN without spin–orbit coupling or phonons, as the bare bands' conductivity masses, averaged over each edge's carriers at 300 K", "program": "The DFT code and BoltzTraP2 26.3.1"}, "notes": ["A carrier's mass is the harmonic mean over directions.", "The distance to the next band is the least at one k-point, among the states within 0.1 eV of the edge.", "A density-of-states mass gives the effective density of states at 300 K, and can lie under the conductivity mass where a band isn't parabolic.", "Spin–orbit coupling on its heavy atoms can change the masses markedly.", "Coordinates of k are in the reciprocal axes of the conventional cell.", "The remaining notes are on the crystal's structure and ground state.", "The gap in r²SCAN is typically 20 to 30% too narrow, by our tests.", "With spin–orbit coupling a gap in r²SCAN is usually too narrow, so it needn't be nearer the real one than the gap without."], "caution": "Some of these results are doubtful; see the notes after them.", "structure": {"cell": {"a": 10.486, "c": 9.296}, "sites": [["Sr", "9d", 0.5193, 0, 0], ["Pb", "3a", 0, 0, 0], ["C", "3b", 0, 0, 0.5], ["C", "9e", 0.4793, 0, 0.5], ["O", "9e", 0.6013, 0, 0.5], ["O", "9e", 0.8774, 0, 0.5], ["O", "18f", 0.0225, 0.2105, 0.8336]], "relaxed_in": "r²SCAN", "starting_structure": "a calculated one from the Alexandria database"}, "values": {"electron_mass_mₑ": 5.0, "electron_masses_by_direction_mₑ": {"in the ab plane": 4.0, "along c": 10}, "electron_density_of_states_mass_mₑ": 16, "effective_density_of_conduction_states_at_300_K_per_cm3": 1.6e+21, "conduction_bottom_at": "zone-boundary point k = (0.5, 0, 0.5)", "distance_to_the_next_conduction_band_eV": 0.04, "hole_mass_mₑ": 4.4, "hole_masses_by_direction_mₑ": {"in the ab plane": 4.2, "along c": 4.8}, "hole_density_of_states_mass_mₑ": 3.9, "effective_density_of_valence_states_at_300_K_per_cm3": 1.9e+20, "valence_top_at": "zone-boundary point k = (0, 1, 0.5)", "distance_to_the_next_valence_band_eV": 0.25}, "ground_state": {"method": "r²SCAN", "program": "dft", "energy_above_hull_meV_per_atom": 59, "magnetic_order": "none"}, "notes_on_the_results": {"on_the_method": {"known_error": "We have no test on bands as narrow as its electrons' and holes', whose masses depend strongly on the functional, and whose real carriers often hop as small polarons."}}, "run_times": {"this_property": ["r²SCAN single point with band energies, 2 runs (20 atoms, 54 k-points): 19 s (bands at 1 k-point) and 34 s (bands at 29 k-points) on 4 vCPUs (Intel Xeon).", "r²SCAN single point with band energies, 4 runs (20 atoms, 54 k-points): from 17 s (bands at 262 k-points) to 50 s (bands at 320 k-points) on 16 vCPUs, summing to 2.1 min.", "BoltzTraP2, band interpolation and Boltzmann transport (20 atoms, 7 bands, 432 irreducible k-points): 5 s on 4 vCPUs (AMD EPYC).", "Together these used 38 vCPU-minutes."]}}